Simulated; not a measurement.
{"material": "amorphous Ni₆₃Si₂₈Cu₉", "nominal_atomic_percent": {"Cu": 9.0, "Ni": 63.0, "Si": 28.0}, "how_its_cells_were_made": "The learned potential PET-MAD-S 1.6 cooled 6 melts of about 100 atoms (starting temperature 1700 to 1900 K) at 18 to 62 K/ps, with its pressure corrected to DFT's, to 45% of their starting temperature, and then to 300 K in a few ps. VASP, in r²SCAN at one k-point, without spin, then relaxed each glass's atoms and volume at 0 K. So fast a quench leaves more disorder than a real glass has, and the composition may really crystallise or unmix.", "cell": "Number 5 of 6. One cell's values scatter about the glass's.", "atoms_in_the_cell": {"Cu": 8, "Ni": 62, "Si": 28}, "structure": {"method": "A learned potential's quench, relaxed in r²SCAN by VASP.", "cubic_cell_side_angstrom": 10.247, "positions_angstrom": {"Cu": [[7.57, 0.23, 9.72], [0.18, 6.45, 3.98], [7.17, 8.82, 6.86], [2.6, 7.26, 9.75], [0.07, 7.47, 1.09], [9.39, 9.64, 0.88], [0.56, 3.06, 6.75], [4.83, 7.94, 5.23]], "Ni": [[6.47, 1.25, 7.62], [2.48, 2.17, 2.7], [3.23, 7.33, 7.13], [8.11, 2.65, 3.32], [8.39, 7.35, 5.19], [10.01, 4.81, 8.13], [8.23, 6.62, 7.62], [5.52, 0.1, 5.71], [1.33, 8.21, 5.43], [0.3, 7.3, 8.86], [6.49, 3.61, 5.15], [3.22, 9.09, 1.58], [7.5, 9.72, 4.53], [6.46, 1.95, 1.34], [0.23, 2.62, 2.4], [9.65, 8.55, 6.94], [9.96, 10.0, 8.77], [3.9, 3.33, 9.28], [1.75, 4.42, 3.36], [8.21, 3.04, 7.03], [2.09, 5.37, 8.13], [1.37, 0.42, 4.26], [8.82, 6.05, 10.05], [8.69, 0.5, 6.83], [1.52, 3.09, 8.95], [7.27, 8.16, 0.93], [3.96, 1.17, 7.8], [2.8, 6.58, 4.37], [3.7, 9.4, 9.25], [3.1, 1.27, 0.33], [4.42, 7.36, 2.7], [8.79, 8.34, 2.97], [6.31, 6.16, 9.58], [7.89, 5.23, 3.73], [2.09, 6.47, 1.88], [9.74, 1.87, 5.0], [3.66, 1.08, 4.56], [9.73, 3.59, 10.19], [6.14, 8.6, 9.07], [9.19, 4.99, 5.86], [7.44, 2.61, 9.43], [4.03, 5.55, 0.48], [5.43, 5.71, 4.3], [5.66, 6.75, 7.23], [9.43, 0.5, 2.98], [0.91, 0.53, 6.67], [2.03, 3.88, 0.98], [3.16, 3.44, 6.87], [5.44, 9.96, 0.82], [10.12, 5.05, 1.92], [1.46, 9.36, 0.01], [6.13, 5.91, 1.84], [5.8, 4.0, 7.64], [3.96, 3.63, 4.41], [3.07, 9.67, 6.21], [0.49, 1.44, 0.23], [5.28, 9.52, 3.37], [5.9, 1.64, 3.74], [4.32, 3.22, 1.58], [1.58, 4.95, 5.7], [1.07, 8.58, 2.93], [7.76, 4.17, 1.23]], "Si": [[7.04, 5.56, 5.99], [4.26, 0.96, 2.28], [4.86, 9.05, 7.37], [4.86, 7.72, 0.48], [0.93, 5.48, 10.13], [9.6, 1.97, 8.45], [6.11, 3.82, 2.92], [8.69, 1.95, 1.17], [4.96, 2.29, 6.09], [3.77, 5.16, 2.69], [3.94, 5.42, 6.01], [1.89, 2.57, 4.91], [8.44, 8.29, 9.15], [5.3, 1.47, 9.6], [1.9, 0.86, 8.69], [3.06, 8.96, 3.96], [0.36, 6.54, 6.69], [7.82, 4.63, 8.64], [9.75, 9.46, 4.88], [6.66, 7.58, 3.56], [8.35, 6.41, 1.92], [7.45, 1.6, 5.38], [5.81, 4.06, 0.06], [1.6, 8.79, 7.8], [7.29, 10.14, 2.25], [9.87, 4.0, 4.05], [1.39, 0.34, 1.95], [4.27, 5.52, 8.49]]}}, "density": {"method": "The volume that VASP's r²SCAN gave after the learned potential's quench.", "known_error": "Against 31 measured amorphous metals it was 3% high on average, and its root-mean-square error in a change was 9%.", "g_per_cm3": 7.61}, "resistivity": {"method": "Calculated by the Kubo–Greenwood formula, in r²SCAN without spin, by our plane-wave PAW DFT code, at 500 eV on a shifted 3×3×3 mesh. The formula's delta function is broadened to a half-width of 0.1 eV at 1/e of its height. The conductivity is averaged over the axes. The structure is VASP's relaxed one, with no thermal motion, so the temperature enters only by the Fermi function. Spin–orbit coupling, localisation beyond the cell, and a real sample's impurities, voids and surfaces are left out.", "known_error": "It narrowly missed our bar on 93 measured amorphous metals with under 40% of Mn, Fe and Co. It was about 10% low on average, and the root-mean-square error of the logarithm was 26% (32% among films), against 53% for one constant. By a split made afterwards, the 71 that are based on transition metals give 21% against 28%, with 83% of clearly different pairs in the right order, where our bar is 85%. All ten that measure over 300 µΩ cm came out at 0.4 to 0.7 of that. Only one of the 93 held nitrogen, and none was a boride or phosphide of an early transition metal.", "at_300_k_microohm_cm": 120.0, "at_other_broadenings_microohm_cm": {"0.05 eV": 134.0, "0.2 eV": 119.0, "0.4 eV": 136.0}, "notes_on_the_results": {"cautions": ["Among the checked alloys that were calculated at 100 to 200 µΩ cm, one constant did as well as this method (22%), so a small difference from another such alloy may not be real."]}}, "density_of_states": {"method": "Our sums over the same levels, in r²SCAN without spin, by our plane-wave PAW DFT code, each broadened by exp(−x²/s²) with s = 0.15 eV, and counting both spins.", "known_error": "It wasn't checked against measurements. A measured Sommerfeld coefficient is larger than the bare one, by the electrons' coupling to vibrations and spins.", "at_the_fermi_level_per_ev_and_atom": 0.54}, "run_times": ["r²SCAN ground state and Kubo–Greenwood sums in our DFT code (98 atoms): 177 s on 16 vCPUs (AMD EPYC)."]}